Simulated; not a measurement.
{"material": "amorphous SiO₂/largely crystalline HfO₂ with an oxide layer of 75% Ac and 25% Sr", "family": "dipole layers between amorphous silica and largely crystalline hafnia", "design": {"dopant": "Ac", "codopant": "Sr", "share": 25}, "added_cations_1e14_per_cm2": {"Ac": 5.44, "Sr": 1.81}, "method": "Learned potentials made this structure. NEP89 quenched the two films, and PET-MAD relaxed them, and then, with every mass set to 25 u, melted the middle of the stack at 5000 K, held it at 3200 K for 4.5 ps, cooled it to 1400 K in 9 ps and then to 100 K, and relaxed it. r²SCAN at 500 eV (PAW, Γ point, dipole correction) then relaxed it for up to 12 steps, towards 0.12 eV/Å. Atoms tagged 0 stayed where the potentials put them, and those tagged 2 moved as one body. The undoped stacks' and crystalline oxides' values were calculated beforehand in the DFT code, with the same PAW files. A threshold shift is the vacuum step of a blank, which is the same stack with a layer of HfO₂, less this stack's.", "check_against_measurements": "This method missed its check: for six elements, differences between mean shifts were 0.32 V off, where 0.25 was allowed and predicting no change gives 0.44. That supports a large change's direction, and not its size. The other quantities are unchecked. No measured shift was compared for Ac. Measured with Sr alone, in other stacks: the most negative of five caps of unknown dose (Kirsch et al., Applied Physics Letters, 2008), whose shifts were 0.25 to 0.6 V in size (Sivasubramani et al., VLSI Symposium 2007).", "limits": "There is no silicon channel, gate metal or fixed charge, and the layer was put at the interface by hand. The potentials have no explicit long-range electrostatics. PET-MAD's energies favour large dipoles more than r²SCAN's do, so it probably exaggerates differences between layers. The slab's free faces can set its gap. The melt's height is fixed by an assumed volume for each oxide, which the added thickness mostly repeats.", "note": "This is one small glass. Its step scatters from glass to glass by 0.6 to 1.2 V, depending on the layer, so only the mean of many is a prediction. A state's shares are as the DFT code divides it among the atoms, and another division would give other shares.", "zero_of_the_shifts": "The blank only adds HfO₂ to HfO₂, which should shift nothing, yet its vacuum step lies 0.26 ± 0.05 V from that of the stack with no layer, for an unknown cause. So the zero of these shifts is unsure by about that much, and those from the blank were mostly more negative than the measured ones.", "threshold_shift_of_all_cells_V": {"mean": -0.721, "standard_error": 0.079, "cells": 128, "mean_from_the_stack_with_no_layer": -0.456}, "r2SCAN": {"vacuum_step_hafnia_less_silica_eV": 0.869, "slab_gap_eV": 3.102, "highest_filled_state_shares": {"O": 0.95, "Si": 0.0, "Hf": 0.05, "Ac": 0.0, "Sr": 0.0}, "lowest_empty_state_shares": {"O": 0.69, "Si": 0.16, "Hf": 0.01, "Ac": 0.05, "Sr": 0.09}, "threshold_shift_V": -2.284, "largest_force_left_eV_per_angstrom": 0.116, "dopants": {"Ac": {"effective_coordination_number": 6.47, "oxygen_bond_angstrom": 2.56, "share_of_its_oxygens_on_Si": 0.33, "share_of_its_oxygens_on_Hf": 0.76}, "Sr": {"effective_coordination_number": 3.87, "oxygen_bond_angstrom": 2.498, "share_of_its_oxygens_on_Si": 0.89, "share_of_its_oxygens_on_Hf": 0.11}}, "Si_O_Si_bridges": 41, "oxygens_on_one_Si": 14, "O_O_bonds": 0}, "structure_from_the_learned_potentials": {"cell_angstrom": [10.5, 10.5, 30.0], "elements": "O O O O O Si Si O Si Si Si O Si Si O O O Si O Si Si O O Si Si Si O O O O O Si O O O O O O O O Si O O O Si O O O O O O O O Si O O O Si Si O Si Si Si O Si O Si O O O O O Hf O O O Hf O Hf O O O O O O O Hf O O O Hf Hf O O O O Hf O O O O O O Hf Hf O Hf O Hf O O Hf O O Hf Hf O O Hf O Hf O Hf O Hf O Hf O O Hf O Hf O O Hf O O O O O O O Hf Hf O O Ac Ac O Ac O O Ac Sr O O O Ac O O Ac O Sr", "tags": "1010110000001111001011010011000100110011101000010101110010110100101101102112222212121122122122212121111111122221112221122112111222121212212112111111111111111111111", "positions_angstrom": [[0.788, 8.72, 11.727], [6.463, 9.793, 5.423], [9.404, 7.423, 10.298], [7.145, 3.904, 5.804], [4.896, 9.289, 14.893], [9.33, 0.806, 9.173], [5.062, 9.721, 6.261], [4.737, 3.018, 6.347], [2.286, 0.317, 6.34], [1.471, 7.931, 7.61], [6.609, 5.971, 8.696], [3.157, 4.156, 8.077], [0.831, 8.961, 13.338], [8.556, 6.166, 10.863], [1.21, 8.139, 9.212], [9.24, 9.496, 16.594], [5.326, 6.929, 8.322], [5.747, 4.28, 6.538], [9.252, 4.715, 10.455], [3.699, 2.698, 7.537], [0.078, 8.569, 10.286], [5.123, 3.467, 11.182], [3.79, 0.089, 5.704], [2.384, 2.013, 15.848], [8.681, 3.822, 6.372], [6.807, 9.943, 8.69], [9.907, 10.014, 9.957], [2.818, 3.546, 16.271], [4.597, 8.189, 6.151], [6.177, 4.528, 8.089], [0.676, 4.201, 8.716], [4.288, 2.343, 10.358], [8.748, 3.639, 7.992], [8.982, 10.395, 5.484], [2.413, 8.952, 13.749], [6.969, 6.072, 10.276], [1.889, 9.407, 7.052], [8.011, 6.479, 7.975], [9.744, 2.209, 9.924], [7.698, 0.749, 9.15], [2.202, 4.199, 9.42], [4.516, 2.015, 8.756], [6.849, 0.18, 12.335], [9.978, 0.842, 7.7], [9.97, 1.032, 6.084], [5.452, 10.163, 7.8], [8.366, 7.775, 5.661], [2.644, 2.816, 10.32], [2.732, 6.909, 7.357], [3.437, 5.779, 17.287], [0.962, 0.732, 5.476], [9.315, 5.931, 16.386], [6.082, 2.146, 17.396], [10.48, 1.545, 14.141], [9.45, 2.54, 5.725], [2.49, 1.681, 7.214], [4.686, 9.029, 12.197], [7.912, 9.303, 6.002], [5.62, 10.155, 11.43], [6.236, 9.354, 10.106], [9.066, 6.73, 6.716], [4.04, 8.607, 13.677], [4.341, 6.862, 7.012], [4.889, 5.607, 6.107], [4.074, 4.297, 17.094], [9.337, 5.275, 6.034], [9.733, 3.696, 9.248], [4.61, 0.89, 11.063], [0.046, 7.358, 7.046], [2.364, 5.331, 10.544], [8.401, 6.242, 12.431], [7.828, 9.237, 7.636], [9.624, 9.373, 23.037], [8.612, 1.53, 18.316], [6.734, 1.152, 14.966], [0.237, 0.623, 22.758], [6.956, 7.622, 24.128], [5.804, 2.373, 24.567], [4.365, 2.371, 23.048], [2.996, 9.364, 24.51], [8.383, 7.882, 19.273], [0.552, 5.873, 24.573], [4.535, 0.546, 18.572], [5.805, 5.876, 24.567], [7.93, 4.362, 14.481], [9.713, 2.325, 12.968], [6.957, 4.123, 24.133], [2.995, 5.867, 24.521], [6.803, 0.554, 19.981], [0.238, 4.121, 22.761], [9.622, 2.373, 23.04], [3.511, 7.598, 20.262], [2.959, 0.621, 22.562], [5.485, 4.121, 22.752], [2.996, 2.363, 24.526], [0.193, 10.463, 13.7], [9.623, 5.873, 23.036], [0.117, 0.197, 19.159], [0.553, 2.37, 24.577], [0.077, 7.416, 18.113], [5.911, 7.499, 20.044], [5.421, 4.515, 16.27], [7.159, 6.22, 17.845], [5.766, 2.289, 19.372], [10.484, 4.062, 20.156], [0.381, 5.208, 14.349], [10.332, 7.729, 20.108], [5.486, 7.619, 22.742], [4.368, 5.869, 23.047], [2.962, 7.609, 22.562], [8.244, 2.376, 24.505], [3.139, 4.105, 20.413], [4.082, 8.25, 18.447], [10.05, 4.035, 18.285], [1.705, 7.618, 24.147], [1.703, 4.118, 24.153], [8.212, 4.123, 22.548], [9.564, 1.562, 15.465], [8.701, 7.644, 17.279], [8.212, 0.627, 22.548], [6.953, 0.623, 24.131], [9.461, 5.881, 20.711], [5.668, 9.422, 19.208], [8.244, 9.373, 24.498], [8.85, 0.67, 20.256], [4.328, 2.417, 20.842], [5.417, 0.559, 16.372], [2.96, 4.11, 22.569], [0.554, 9.37, 24.574], [4.369, 9.369, 23.039], [9.513, 2.404, 20.906], [1.705, 0.619, 24.149], [4.271, 9.379, 20.858], [0.24, 7.623, 22.753], [7.275, 6.155, 19.836], [5.805, 9.373, 24.561], [8.244, 5.877, 24.5], [1.601, 5.382, 19.812], [8.215, 7.621, 22.546], [9.571, 9.393, 20.974], [4.15, 5.777, 20.898], [5.483, 0.623, 22.746], [10.041, 0.67, 17.326], [9.107, 6.04, 14.356], [7.682, 7.527, 15.297], [3.722, 1.211, 15.575], [2.379, 0.486, 20.065], [5.262, 7.148, 16.327], [1.455, 1.37, 16.984], [7.179, 2.648, 13.069], [1.47, 2.204, 14.447], [4.259, 7.005, 13.754], [8.065, 9.639, 14.376], [1.023, 4.008, 12.454], [6.836, 4.063, 19.506], [1.707, 8.444, 20.174], [4.102, 3.613, 18.589], [7.806, 3.795, 16.945], [1.591, 2.815, 20.271], [10.237, 7.999, 14.033], [1.044, 5.45, 16.995], [6.363, 9.391, 17.267], [4.508, 6.091, 11.439]]}, "structure_after_r2SCAN": {"cell_angstrom": [10.5, 10.5, 30.0], "elements": "O O O O O Si Si O Si Si Si O Si Si O O O Si O Si Si O O Si Si Si O O O O O Si O O O O O O O O Si O O O Si O O O O O O O O Si O O O Si Si O Si Si Si O Si O Si O O O O O Hf O O O Hf O Hf O O O O O O O Hf O O O Hf Hf O O O O Hf O O O O O O Hf Hf O Hf O Hf O O Hf O O Hf Hf O O Hf O Hf O Hf O Hf O Hf O O Hf O Hf O O Hf O O O O O O O Hf Hf O O Ac Ac O Ac O O Ac Sr O O O Ac O O Ac O Sr", "tags": "1010110000001111001011010011000100110011101000010101110010110100101101102112222212121122122122212121111111122221112221122112111222121212212112111111111111111111111", "positions_angstrom": [[0.703, 8.469, 11.692], [6.463, 9.793, 5.423], [9.321, 7.425, 10.138], [7.145, 3.904, 5.804], [4.803, 9.038, 14.732], [9.35, 0.798, 9.192], [5.062, 9.721, 6.261], [4.737, 3.018, 6.347], [2.286, 0.317, 6.34], [1.471, 7.931, 7.61], [6.609, 5.971, 8.696], [3.157, 4.156, 8.077], [0.714, 8.721, 13.304], [8.527, 6.189, 10.826], [1.204, 8.138, 9.19], [9.076, 9.196, 16.422], [5.326, 6.929, 8.322], [5.747, 4.28, 6.538], [9.239, 4.744, 10.429], [3.699, 2.698, 7.537], [0.037, 8.515, 10.247], [4.995, 3.239, 11.257], [3.79, 0.089, 5.704], [2.227, 1.68, 15.653], [8.681, 3.822, 6.372], [6.807, 9.943, 8.69], [9.936, 10.006, 9.959], [2.628, 3.224, 16.065], [4.597, 8.189, 6.151], [6.177, 4.528, 8.089], [0.676, 4.201, 8.716], [4.174, 2.181, 10.353], [8.748, 3.639, 7.992], [8.982, 10.395, 5.484], [2.297, 8.789, 13.689], [6.942, 6.02, 10.261], [1.889, 9.407, 7.052], [8.011, 6.479, 7.975], [9.766, 2.216, 9.896], [7.71, 0.729, 9.168], [2.191, 4.144, 9.415], [4.516, 2.015, 8.756], [6.662, -0.036, 12.235], [9.978, 0.842, 7.7], [9.97, 1.032, 6.084], [5.452, 10.163, 7.8], [8.366, 7.775, 5.661], [2.556, 2.694, 10.228], [2.732, 6.909, 7.357], [3.293, 5.433, 17.148], [0.962, 0.732, 5.476], [9.132, 5.63, 16.224], [5.894, 1.838, 17.207], [10.315, 1.283, 13.951], [9.45, 2.54, 5.725], [2.49, 1.681, 7.214], [4.526, 8.785, 12.047], [7.912, 9.303, 6.002], [5.448, 9.948, 11.337], [6.186, 9.244, 10.015], [9.066, 6.73, 6.716], [3.893, 8.392, 13.559], [4.341, 6.862, 7.012], [4.889, 5.607, 6.107], [3.9, 3.95, 16.884], [9.337, 5.275, 6.034], [9.731, 3.712, 9.254], [4.417, 0.666, 10.936], [0.046, 7.358, 7.046], [2.386, 5.227, 10.556], [8.312, 6.401, 12.36], [7.828, 9.237, 7.636], [9.415, 8.973, 22.778], [8.397, 1.198, 18.1], [6.593, 0.852, 14.868], [0.028, 0.223, 22.499], [6.746, 7.222, 23.87], [5.595, 1.973, 24.309], [4.155, 1.971, 22.789], [2.787, 8.964, 24.251], [8.158, 7.536, 19.106], [0.343, 5.473, 24.315], [4.385, 0.171, 18.33], [5.595, 5.476, 24.309], [7.776, 4.183, 14.222], [9.599, 2.092, 12.773], [6.747, 3.724, 23.875], [2.786, 5.468, 24.263], [6.609, 0.182, 19.764], [0.028, 3.721, 22.502], [9.412, 1.973, 22.781], [3.327, 7.197, 19.988], [2.75, 0.221, 22.304], [5.275, 3.721, 22.493], [2.786, 1.963, 24.268], [0.006, 10.201, 13.532], [9.414, 5.473, 22.778], [-0.087, -0.153, 18.929], [0.343, 1.97, 24.318], [-0.136, 7.119, 17.928], [5.67, 7.092, 19.775], [5.217, 4.17, 16.009], [6.986, 5.864, 17.639], [5.594, 1.935, 19.16], [10.289, 3.663, 19.893], [0.243, 4.935, 14.188], [10.146, 7.352, 19.908], [5.276, 7.219, 22.483], [4.158, 5.469, 22.788], [2.753, 7.209, 22.303], [8.034, 1.977, 24.247], [2.928, 3.716, 20.162], [3.882, 7.944, 18.195], [9.899, 3.627, 18.016], [1.495, 7.218, 23.888], [1.493, 3.718, 23.894], [8.003, 3.723, 22.29], [9.38, 1.314, 15.262], [8.494, 7.348, 17.111], [8.003, 0.227, 22.29], [6.744, 0.224, 23.872], [9.256, 5.478, 20.462], [5.504, 9.048, 19.017], [8.034, 8.974, 24.239], [8.654, 0.295, 20.013], [4.126, 2.038, 20.601], [5.247, 0.217, 16.23], [2.75, 3.711, 22.31], [0.344, 8.971, 24.316], [4.16, 8.969, 22.781], [9.291, 2.03, 20.659], [1.495, 0.219, 23.89], [4.083, 8.981, 20.62], [0.031, 7.224, 22.494], [7.08, 5.784, 19.622], [5.595, 8.973, 24.302], [8.035, 5.477, 24.242], [1.392, 5.005, 19.567], [8.005, 7.221, 22.287], [9.392, 9.017, 20.732], [3.95, 5.376, 20.651], [5.273, 0.223, 22.487], [9.856, 0.375, 17.121], [8.975, 5.799, 14.236], [7.519, 7.229, 15.134], [3.577, 0.902, 15.376], [2.224, 0.091, 19.772], [5.094, 6.826, 16.165], [1.294, 1.0, 16.762], [6.974, 2.359, 13.004], [1.331, 1.888, 14.243], [4.063, 6.785, 13.648], [7.922, 9.35, 14.233], [0.975, 3.717, 12.421], [6.667, 3.706, 19.288], [1.525, 8.048, 19.943], [3.937, 3.23, 18.362], [7.641, 3.466, 16.748], [1.386, 2.43, 20.036], [10.199, 7.729, 14.035], [0.888, 5.18, 16.803], [6.243, 9.032, 17.095], [4.512, 5.839, 11.519]]}, "run_times": ["melt and quench of 2 cells with the learned potential PET-MAD, 64 runs (163 atoms): 2,123 to 6,211 s each on 4 vCPUs (AMD EPYC, Intel Xeon).", "r²SCAN relaxation, 128 runs (163 atoms): 343 to 2,501 s each on 16 vCPUs (AMD EPYC, Intel Xeon).", "HSE06 single point, 4 runs (163 atoms): 776 to 2,224 s each on 16 vCPUs (AMD EPYC, Intel Xeon)."]}